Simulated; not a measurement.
{"formula": "Zr3NbAl2", "space_group": "P-3m1", "property": "electric field gradients and quadrupole couplings", "method": {"name": "r²SCAN", "program": "dft", "known_error": "In our tests on 74 crystals, none a known magnet or with a U, 83 quadrupole couplings lay typically 10% from the measured ones, but small ones can be far off, and in four salts with nearly degenerate d orbitals Fe's Mössbauer splittings were mostly 1.6 to 3 times too large."}, "notes": ["The gradients are for atoms at rest. Vzz is the tensor's principal value of largest size. A coupling is the size of eQVzz/h, for the isotope's tabulated quadrupole moment Q (Stone, IAEA, INDC(NDS)-0833, 2021). A site's number counts its element's sites in the structure's order.", "The gradients are those of the magnetic state, whose order, uneven filling of the orbitals or slight distortion can give a site a gradient or an asymmetry that the structure's symmetry forbids. Where it makes a site's atoms differ, the largest is given. An NQR line leaves out the hyperfine field of that order, which would split it."], "caution": "Some of these results are doubtful; see the notes after them.", "values": {"sites": {"Zr1": {"Vzz_1e21_V_per_m2": 1.41, "asymmetry": 0.0, "isotope": "91Zr", "quadrupole_coupling_size_MHz": 5.98, "highest_NQR_line_MHz": 1.79}, "Zr2": {"Vzz_1e21_V_per_m2": 3.92, "asymmetry": 0.0, "isotope": "91Zr", "quadrupole_coupling_size_MHz": 16.7, "highest_NQR_line_MHz": 5.0}, "Nb": {"Vzz_1e21_V_per_m2": 5.57, "asymmetry": 0.0, "isotope": "93Nb", "quadrupole_coupling_size_MHz": 43.1, "highest_NQR_line_MHz": 7.19}, "Al": {"Vzz_1e21_V_per_m2": 0.45, "asymmetry": 0.0, "Vzz_axis": "along c (towards a neighbouring Zr)", "isotope": "27Al", "quadrupole_coupling_size_MHz": 1.58, "highest_NQR_line_MHz": 0.475}}}, "structure": {"cell": {"a": 4.86, "c": 5.769}, "sites": [["Zr", "1a", 0, 0, 0], ["Zr", "2d", "1/3", "2/3", 0.2709], ["Nb", "1b", 0, 0, 0.5], ["Al", "2d", "1/3", "2/3", 0.7604]], "relaxed_in": "r²SCAN", "starting_structure": "a guess, made by putting other elements into another crystal's structure, and relaxing or resizing it with learned potentials"}, "ground_state": {"method": "r²SCAN", "program": "dft", "energy_above_hull_meV_per_atom": 28, "magnetic_order": "antiferromagnetic"}, "notes_on_the_results": {"notes": ["By Löwdin's projections, Al's p orbital along the axis of Vzz holds 0.82 electrons, and the two across it 0.86 each on average. These counts move charge from anions to cations, so they compare only between sites with like neighbours, and to about 0.03 electron. In our tests an imbalance of under 0.2 electron followed the gradient poorly.", "At Zr1, Zr2 and Nb, a coarser mesh of k-points may change the gradient by up to a quarter, or by 0.04 × 10²¹ V/m² where it is small.", "The remaining notes are on the crystal's structure and ground state.", "Only some starts reach its moments, and DFT often gives such a metal moments that the real one lacks, so this one's may not be real."]}, "run_times": {"this_property": ["r²SCAN single point with electric field gradients, 2 runs (12 atoms, spin-polarised): 18 s (500 k-points) and 30 s (882 k-points) on 16 vCPUs (AMD EPYC).", "r²SCAN single point (12 atoms, 500 k-points, spin-polarised): 21 s on 16 vCPUs (AMD EPYC).", "Together these used 18 vCPU-minutes."]}}